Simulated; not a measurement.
{"formula": "ReS2O9Cl", "space_group": "P-1", "property": "orbital make-up of the electronic states", "method": {"name": "r²SCAN+rVV10, with Löwdin's projections of the states", "program": "our DFT code", "known_error": "In our tests on 61 crystals, our DFT code and VASP agreed within 0.05 eV on a centre and 1 point on a share nine times in ten, but another choice of orbitals often changes a share by 10 to 60% of itself, and typically moves a centre by 0.1 eV, or by 0.3 for an early metal's d and 0.7 for a metal's p."}, "notes": ["Our DFT code projects the states on free atoms' orbitals, made orthogonal by Löwdin's method, and our own script averages over energy, so counts and shares are approximate.", "A shell's centre is the mean energy of the middle 80% of its filled states, over all its element's atoms, and its marks are the means around their 10% and 90% points. Its count includes its share of the bonds, so a formally empty shell has one too.", "Energies are from the valence-band top, and states are counted down to −12 eV. A shell may have gaps between its marks, so its centre is a mean and needn't be a level. Weight in a distant band can pull a mark far out, and the centre too.", "The shares of the highest filled and the lowest empty state are means over any states that are degenerate with them. Those within 0.3 eV can differ, since a flatter band nearby can outweigh that state.", "The rest of the states lies in shells that aren't named, such as most elements' outer s, or in no orbital, as between the atoms. Most metals' empty p shells aren't projected on, so their neighbours' counts and shares take in part of that weight.", "These states are calculated without spin–orbit coupling, which would split Re 5d.", "The remaining notes are on the crystal's structure and ground state.", "In a crystal of molecules, the gap in r²SCAN+rVV10 was typically 35 to 45% narrower than by G₀W₀ in our tests."], "caution": "Some of these results are doubtful; see the notes after them.", "values": {"filled_shells": {"Re 5d": {"electrons_per_atom": 4.0, "centre_eV": -4.52, "lower_mark_eV": -6.9, "upper_mark_eV": -3.0}, "S 3p": {"electrons_per_atom": 1.4, "centre_eV": -6.14, "lower_mark_eV": -10.4, "upper_mark_eV": -2.4}, "Cl 3p": {"electrons_per_atom": 5.1, "centre_eV": -1.33, "lower_mark_eV": -3.8, "upper_mark_eV": -0.3}, "O 2p": {"electrons_per_atom": 4.7, "centre_eV": -2.73, "lower_mark_eV": -6.8, "upper_mark_eV": -0.4}}, "shares_within_0.3_eV_of_the_valence_band_top_percent": {"O 2p": 86, "Cl 3p": 12, "the rest": 2}, "shares_within_0.3_eV_of_the_conduction_band_bottom_percent": {"Re 5d": 51, "O 2p": 34, "Cl 3p": 11, "S 3p": 1, "the rest": 4}, "shares_of_the_highest_filled_state_percent": {"O 2p": 91, "Cl 3p": 7, "the rest": 2}, "shares_of_the_lowest_empty_state_percent": {"Re 5d": 51, "O 2p": 34, "Cl 3p": 10, "S 3p": 1, "the rest": 4}}, "structure": {"cell": {"a": 7.004, "b": 7.613, "c": 7.913, "alpha": 89.09, "beta": 79.83, "gamma": 67.65}, "sites": [["Re", "2i", 0.2348, 0.2967, 0.1928], ["S", "2i", 0.0913, 0.2617, 0.6279], ["S", "2i", 0.3482, 0.6519, 0.2774], ["Cl", "2i", -0.0078, 0.1783, 0.1811], ["O", "2i", 0.0323, 0.466, 0.67], ["O", "2i", 0.1231, 0.754, 0.4098], ["O", "2i", 0.1659, 0.1396, 0.7586], ["O", "2i", 0.223, 0.2052, 0.457], ["O", "2i", 0.2227, 0.4103, 0.0091], ["O", "2i", 0.319, 0.715, 0.1102], ["O", "2i", 0.3782, 0.4413, 0.2894], ["O", "2i", 0.4535, 0.1005, 0.1448], ["O", "2i", 0.4925, 0.6856, 0.3635]], "relaxed_in": "r²SCAN+rVV10", "starting_structure": "a calculated one from the Materials Project"}, "ground_state": {"method": "r²SCAN+rVV10", "program": "our DFT code", "energy_above_hull_meV_per_atom": 0, "magnetic_order": "none"}, "notes_on_the_results": {"notes": ["What a shell has below the lowest energy that is counted, as in the 2s bands of N, O and F, is left out, so its count can be short. That limit may run through a band here, so the marks and centres of S 3p may depend on it."]}, "run_times": {"this_property": ["Our DFT code, r²SCAN+rVV10 single point with density of states (26 atoms, 4×4×4 k-mesh, 504-point k-mesh for the density of states): 73 s on 16 vCPUs (AMD EPYC)."]}}